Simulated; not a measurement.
{"material": "Nb2CAs", "space_group": "P6_3/mmc (194)", "method": "Plane-wave PAW DFT in our DFT code, on a perfect, fully ordered crystal, which may really be disordered, or stable only at another pressure or temperature. The main method, r²SCAN, relaxed it at 0 K within its space group, and searched its primitive cell for a lower electronic or magnetic state. Its Fermi surface is in r²SCAN, PBEsol, LAK (the meta-GGA of Lebeda, Aschebrock and Kümmel), HSE06 and r²SCAN with spin–orbit coupling, all from that structure and any moments, with no further search. Spin–orbit coupling is left out unless it's named. The interpolated bands were cut into sheets at a row of energies, for a thermal mean at 295 K, and Chambers's formula was summed over the electrons' semiclassical orbits on them, without magnetic breakdown. Except in any section on phonons, the scattering isn't calculated. Every state is assumed to have either the same mean free path λ or the same relaxation time, whose size then cancels from the weak-field Hall coefficient. In r²SCAN with spin–orbit coupling the sheets are the program's coarser ones, since the run with the usual ones failed. The Hall tensors for assumed scattering in r²SCAN with spin–orbit coupling, at 295 K, and any bands' parts of them, come instead from further runs, in which our own code summed the weak-field limit of Chambers's formula over the sheets' triangles, with no orbits. Those sheets were cut at the usual accuracy, though in r²SCAN with spin–orbit coupling without the program's optional refinement.", "definitions": "The Hall tensor R is that of E = (R B) × J, and is negative for electrons. Its mean is a third of its trace. The Hall density is 1/|eR|, from that mean, and counts the carriers only for a single round pocket. ρλ is the resistivity times an equal path, and its mean is that of the mean conductivity. The Hall mobility is the size of the mean R over the mean resistivity, so in an anisotropic metal it mixes directions. It's left out where the anisotropy is extreme, or puts it above the mobility for every choice of axes. The ballistic conductance is per area of the named plane. x lies along a, y in the plane of a and b, and z at right angles to both.", "tests": "Our tests, as shares of a Hall tensor's largest component (or of 0.5e-10 m³/C, if that is more), for assumed scattering: in the main method, finer meshes and sheets moved about 4,000 metals' tensors at 0 K by a median 0.3%, about one in 100 by over 10%, and the worst by 56%. Our own sum over the triangles stands in for the orbits where the usual sheets failed, where ρλ differs over tenfold between directions, or where the tensors at 0 and 295 K lie very far apart. In PBEsol, VASP with BoltzTraP2 repeated 131 cells of up to 8 atoms within a median 2.5% for equal paths and 5% for equal times, though a tenth were over about 20% off, and the worst 73%. The finer settings moved the mean transverse magnetoresistance at 100 T nm by a median 0.3% of itself and up to 20%, where it's over 0.001%. HSE06's k-mesh is twice as coarse as the others', and neither it nor the phonons' meshes were tested.", "lab_check": "Our Hall coefficients missed their lab check, which was fixed beforehand for equal paths. In 15 nonmagnetic compounds at room temperature, two of them silicides and none an aluminide, the main method's differed from the measured ones by a median 59%, with one sign wrong, and 5 of 14 elements' signs were wrong too. For equal times the compounds' differed by 57%, with no sign wrong. With the phonons' own scattering they differed by 39%, with no sign wrong, in the 14 that gave a value. Most of the measurements are of films or were read off figures, and three doubtful ones were left out. Other studies of three of our worst misses, which we looked for only afterwards, differ from those used by up to tenfold and lie nearer to ours, so these figures may overstate our errors up to twofold.", "series": ["Crystals in P6_3/mmc with 2 C, 4 Nb and 2 X in the primitive cell: Hall coefficients"], "doubts": ["Some of these results are doubtful; see the notes after them."], "with_the_phonons'_scattering": "Its phonons weren't calculated, so its stability is unchecked too.", "Hall_coefficient_at_295_K_for_assumed_scattering_1e-10_m3_C": {"r²SCAN": {"equal_mean_free_paths": {"field along a": -0.37, "field along c": -1.98, "mean": -0.907}, "equal_relaxation_times": {"field along a": -1.42, "field along c": -1.54, "mean": -1.46}}, "PBEsol": {"equal_mean_free_paths": {"field along a": -0.409, "field along c": -2.1, "mean": -0.973}, "equal_relaxation_times": {"field along a": -1.45, "field along c": -1.6, "mean": -1.5}}, "LAK": {"equal_mean_free_paths": {"field along a": -0.339, "field along c": -1.94, "mean": -0.874}, "equal_relaxation_times": {"field along a": -1.44, "field along c": -1.51, "mean": -1.46}}, "HSE06": {"equal_mean_free_paths": {"field along a": -0.214, "field along c": -1.89, "mean": -0.772}, "equal_relaxation_times": {"field along a": -1.29, "field along c": -1.4, "mean": -1.33}}, "r²SCAN with spin–orbit coupling": {"equal_mean_free_paths": {"field along a": -0.589, "field along c": -1.57, "mean": -0.914}, "equal_relaxation_times": {"field along a": -1.62, "field along c": -1.27, "mean": -1.5}}}, "its_mean_for_equal_paths": {"sign": "All 5 methods with a value have it negative, though they share that assumption.", "range_across_methods_1e-10_m3_C": 0.201, "as_percent_of_their_mean_size": 23.0}, "from_that_mean": {"r²SCAN": {"sign": "as of electrons", "Hall_density_1e22_per_cm3": 6.88, "Hall_density_per_atom": 0.99, "Hall_mobility_for_each_nm_of_path_cm2_V_s": 0.716}, "PBEsol": {"sign": "as of electrons", "Hall_density_1e22_per_cm3": 6.41, "Hall_density_per_atom": 0.922, "Hall_mobility_for_each_nm_of_path_cm2_V_s": 0.777}, "LAK": {"sign": "as of electrons", "Hall_density_1e22_per_cm3": 7.14, "Hall_density_per_atom": 1.03, "Hall_mobility_for_each_nm_of_path_cm2_V_s": 0.685}, "HSE06": {"sign": "as of electrons", "Hall_density_1e22_per_cm3": 8.08, "Hall_density_per_atom": 1.16, "Hall_mobility_for_each_nm_of_path_cm2_V_s": 0.598}, "r²SCAN with spin–orbit coupling": {"sign": "as of electrons", "Hall_density_1e22_per_cm3": 6.83, "Hall_density_per_atom": 0.981, "Hall_mobility_for_each_nm_of_path_cm2_V_s": 0.713}}, "by_band_in_r²SCAN_for_equal_paths": {"about": "The bands near the Fermi level, upwards in energy, but for those with next to no part. Two that a screw axis sticks together on a face of the zone count as one.", "bands": [{"percent_of_the_conductivity": 96.3, "part_of_the_mean_Hall_coefficient_1e-10_m3_C": -0.375}, {"percent_of_the_conductivity": 3.7, "part_of_the_mean_Hall_coefficient_1e-10_m3_C": -0.532}]}, "magnetoresistance": {"about": "The rise of the resistivity in a field, in % and to no finer than 0.001, for equal paths. It depends only on the field times the path. A mean is over fields and currents along x, y and z. These values have no lab check.", "transverse_mean": {"r²SCAN": {"100 T nm": 0.76, "1000 T nm": 27.0}, "PBEsol": {"100 T nm": 0.78, "1000 T nm": 27.0}, "LAK": {"100 T nm": 0.78, "1000 T nm": 26.0}, "HSE06": {"100 T nm": 0.77, "1000 T nm": 26.0}, "r²SCAN with spin–orbit coupling": {"100 T nm": 1.3, "1000 T nm": 37.0}}, "longitudinal_mean": {"r²SCAN": {"100 T nm": 0.48, "1000 T nm": 14.0}, "PBEsol": {"100 T nm": 0.48, "1000 T nm": 14.0}, "LAK": {"100 T nm": 0.49, "1000 T nm": 14.0}, "HSE06": {"100 T nm": 0.49, "1000 T nm": 14.0}, "r²SCAN with spin–orbit coupling": {"100 T nm": 0.42, "1000 T nm": 12.0}}, "in_r²SCAN_at_100_T_nm": {"field along x": {"current along x": 0.57, "current along y": 1.0, "current along z": 0.58}, "field along y": {"current along x": 1.0, "current along y": 0.62, "current along z": 0.59}, "field along z": {"current along x": 0.68, "current along y": 0.68, "current along z": 0.24}}}, "Fermi_surface": {"r²SCAN": {"rho_lambda_1e-16_ohm_m2": {"along a": 13.8, "along c": 10.8, "mean": 12.7}, "mean_speed_1e5_m_s": 6.78, "ballistic_conductance_1e15_S_m2": {"(0001)": 0.644, "(10-10)": 0.556, "(11-20)": 0.558, "(10-11)": 0.566}}, "PBEsol": {"rho_lambda_1e-16_ohm_m2": {"along a": 13.7, "along c": 10.7, "mean": 12.5}, "mean_speed_1e5_m_s": 6.46, "ballistic_conductance_1e15_S_m2": {"(0001)": 0.654, "(10-10)": 0.562, "(11-20)": 0.565, "(10-11)": 0.572}}, "LAK": {"rho_lambda_1e-16_ohm_m2": {"along a": 14.0, "along c": 10.8, "mean": 12.8}, "mean_speed_1e5_m_s": 6.81, "ballistic_conductance_1e15_S_m2": {"(0001)": 0.643, "(10-10)": 0.55, "(11-20)": 0.551, "(10-11)": 0.56}}, "HSE06": {"rho_lambda_1e-16_ohm_m2": {"along a": 14.1, "along c": 11.1, "mean": 12.9}, "mean_speed_1e5_m_s": 7.76, "ballistic_conductance_1e15_S_m2": {"(0001)": 0.629, "(10-10)": 0.546, "(11-20)": 0.547, "(10-11)": 0.556}}, "r²SCAN with spin–orbit coupling": {"rho_lambda_1e-16_ohm_m2": {"along a": 13.9, "along c": 11.1, "mean": 12.8}, "mean_speed_1e5_m_s": 6.7, "ballistic_conductance_1e15_S_m2": {"(0001)": 0.626, "(10-10)": 0.551, "(11-20)": 0.553, "(10-11)": 0.561}}}, "at_0_K": {"Hall_coefficient_1e-10_m3_C": {"r²SCAN": {"equal_mean_free_paths": {"field along a": -0.358, "field along c": -1.95, "mean": -0.89}, "equal_relaxation_times": {"field along a": -1.43, "field along c": -1.54, "mean": -1.47}}}, "largest_change_of_a_component_with_finer_meshes_and_sheets_in_r²SCAN": {"equal_mean_free_paths": {"1e-10_m3_C": 0.002, "percent_of_the_largest_component": 0.1}, "equal_relaxation_times": {"1e-10_m3_C": 0.004, "percent_of_the_largest_component": 0.2}}}, "second_code": {"method": "VASP 6.6.1's PBEsol bands on the same structure, interpolated by BoltzTraP2 and summed at 295 K by our own code. That interpolation converges slowly where bands cross, so its values on a coarser mesh are given too.", "Hall_coefficient_1e-10_m3_C_from_3267_distinct_k_points": {"equal_mean_free_paths": {"field along a": -0.57, "field along c": -1.76, "mean": -0.966}, "equal_relaxation_times": {"field along a": -1.61, "field along c": -1.42, "mean": -1.55}}, "Hall_coefficient_1e-10_m3_C_from_1456_distinct_k_points": {"equal_mean_free_paths": {"field along a": -0.649, "field along c": -1.58, "mean": -0.959}, "equal_relaxation_times": {"field along a": -1.6, "field along c": -1.41, "mean": -1.54}}, "largest_difference_from_dft's_PBEsol_as_percent_of_its_largest_component": {"equal_mean_free_paths": 16.0, "equal_relaxation_times": 11.0}}, "copper_calculated_likewise": {"Hall_coefficient_at_295_K_1e-10_m3_C": {"with_the_phonons'_scattering": {"r²SCAN": -0.399, "PBEsol": -0.389, "RPBE": -0.477}, "equal_mean_free_paths": {"r²SCAN": -0.357, "PBEsol": -0.358, "LAK": -0.35, "HSE06": -0.375}, "equal_relaxation_times": {"r²SCAN": -0.452, "PBEsol": -0.453, "LAK": -0.444, "HSE06": -0.472}}, "transverse_magnetoresistance_at_100_T_nm_percent": {"r²SCAN": 0.027, "PBEsol": 0.027, "LAK": 0.027, "HSE06": 0.028}}, "structure_in_r²SCAN": {"conventional_cell": {"lengths_A": [3.3427, 3.3427, 11.8836], "angles_deg": [90.0, 90.0, 120.0]}, "primitive_vectors_A": [[3.3427, 0.0, 0.0], [-1.6714, 2.8949, 0.0], [0.0, 0.0, 11.8836]], "fractional_sites": [["Nb", 0.3333, 0.6667, 0.5943], ["Nb", 0.6667, 0.3333, 0.0943], ["Nb", 0.6667, 0.3333, 0.4057], ["Nb", 0.3333, 0.6667, 0.9057], ["C", 0.0, 0.0, 0.0], ["C", 0.0, 0.0, 0.5], ["As", 0.3333, 0.6667, 0.25], ["As", 0.6667, 0.3333, 0.75]]}, "notes_on_the_results": {"doubts": ["In HSE06 the program warned of a possible lower state, with a gap or unpaired spins, though true metals can get that warning too. None was searched for."]}, "run_times": ["r²SCAN relaxation of the crystal, with a search for lower electronic states, in our DFT code (8 atoms): 218 s on 32 vCPUs (Intel Xeon).", "r²SCAN Fermi sheets at 295 K, with their orbits in a magnetic field, in our DFT code (8 atoms): 164 s on 16 vCPUs (AMD EPYC 9755).", "r²SCAN Fermi sheets at 0 K, with their orbits in a magnetic field, in our DFT code, 2 runs (8 atoms): 19 to 26 s each on 16 vCPUs (AMD EPYC 9R45, Intel Xeon).", "PBEsol Fermi sheets at 295 K, with their orbits in a magnetic field, in our DFT code (8 atoms): 60 s on 16 vCPUs (AMD EPYC).", "LAK Fermi sheets at 295 K, with their orbits in a magnetic field, in our DFT code (8 atoms): 113 s on 16 vCPUs (Intel Xeon).", "HSE06 Fermi sheets at 295 K, with their orbits in a magnetic field, in our DFT code (8 atoms): 133 s on 16 vCPUs (AMD EPYC 9755).", "Fermi sheets and their orbits in our DFT code, with no result as it ran out of memory: 327 s on 16 vCPUs (AMD EPYC 9755).", "r²SCAN with spin–orbit coupling Fermi sheets at 295 K, with their orbits in a magnetic field, in our DFT code (8 atoms): 95 s on 16 vCPUs (Intel Xeon).", "r²SCAN with spin–orbit coupling Fermi sheets at 295 K, for the sum over their triangles, in our DFT code (8 atoms): 43 s on 16 vCPUs (AMD EPYC)."]}